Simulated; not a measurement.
{"formula": "Ga2AsP", "space_group": "I-42d", "property": "point defect", "of": {"defect": "O on P's site"}, "method": {"name": "HSE06 supercell at one k-point, with the atoms held where r²SCAN left them after a search in PBEsol, and corrected for its size", "program": "VASP 6.6.1, with our DFT code for the band gap and the permittivities, and pydefect 0.10.1 for the correction"}, "notes": ["Charges from +1 to −1 were calculated, in a supercell of 48 atoms whose images lie 10.4 Å apart. There, at one mean-value k-point, away from Γ, VASP relaxed seven defect structures with PBEsol, and then, with r²SCAN, the best at each charge that the defect held. A relaxation stops, often at its first step in the second functional, once it is predicted to gain under 4 meV more in the first or 8 meV in the second, and that gain is counted. One that runs out of steps may have up to 50 meV left. The size correction (after Kumagai and Oba) uses a static permittivity of 12.3 to 12.4 by axis.", "Only the nearest neighbours are listed, so longer bonds may be left out.", "The remaining notes are on the crystal's structure and ground state.", "The gap in r²SCAN is typically 20 to 30% too narrow, by our tests."], "structure": {"cell": {"a": 5.558, "c": 11.104}, "sites": [["Ga", "8d", 0.2621, 0.25, 0.125], ["As", "4a", 0, 0, 0], ["P", "4b", 0, 0, 0.5]], "relaxed_in": "r²SCAN", "starting_structure": "a calculated one from the Alexandria database"}, "values": {"host_band_gap_eV": 2.05, "stable_charges": [1, 0, -1], "transition_levels": [{"charges": "+1/0", "above_valence_band_eV": 1.18, "below_conduction_band_eV": 0.87}, {"charges": "0/-1", "above_valence_band_eV": 1.56, "below_conduction_band_eV": 0.5}]}, "ground_state": {"method": "r²SCAN", "program": "our DFT code", "energy_above_hull_meV_per_atom": 3, "magnetic_order": "none"}, "notes_on_the_results": {"notes": ["VASP then ran HSE06 on three of the defect's structures and on the perfect cell, with the atoms held. Those are the states that were stable in r²SCAN or might become so, and the hybrid hasn't tested any other charge. The valence-band top is the perfect cell's highest level, moved by r²SCAN's step from its k-point to the true top, and the gap of 2.1 eV is HSE06's by our DFT code.", "As the Fermi level rises through the gap, the defect's charge goes from +1 to 0, then −1. (+1/0) lies 1.18 eV above the valence-band top and 0.87 eV below the conduction-band bottom. (0/−1) lies 1.56 eV above the valence-band top and 0.50 eV below the conduction-band bottom.", "Counting from the valence-band top, the study from r²SCAN's energies, in the same gap, has (+1/0) at 1.07 eV; (0/−1) at 1.43 eV.", "At a charge of +1, it has 4 Ga at 2.15 to 2.19 Å, where P had 4 Ga at 2.37 Å. At a charge of 0, with one unpaired electron and 46% of the atoms' spin on four Ga, it has 4 Ga at 2.11 to 2.15 Å, where P had 4 Ga at 2.37 Å. At a charge of −1, it has 4 Ga at 2.09 to 2.12 Å, where P had 4 Ga at 2.37 Å.", "The remaining notes are on the crystal's structure and ground state.", "An estimate puts this formula's other structure higher. It rests on a stored DFT result in our DFT code's r²SCAN+rVV10, shifted by a fit to the scale of our DFT code's r²SCAN. Only the shift depends on a structure that a learned potential relaxed."], "on_the_method": {"known_error": "Twenty donors' levels were 0.13 eV from measured ones on average, but the eight deeper than 0.1 eV were 0.3 off and the worst 1.2."}}, "run_times": {"this_property": ["Our DFT code, r²SCAN single point (8 atoms, 75 k-points): 8 s on 4 vCPUs (Intel Xeon).", "Our DFT code, HSE06 single point with band energies (8 atoms, 75 k-points, bands at 3 k-points): 26 s on 16 vCPUs (AMD EPYC).", "Our DFT code, r²SCAN single point with band energies (8 atoms, 147 k-points, bands at 4 k-points): 10 s on 4 vCPUs (Intel Xeon).", "Our DFT code, r²SCAN DFPT Γ-point phonons, permittivity and Born charges with their ground state (8 atoms, 5×5×5 k-mesh, 8×8×8 k-mesh for the density and further k-points of its own for the field's response): 42 s on 16 vCPUs (AMD EPYC).", "pydefect, finite-size charge corrections, 9 runs: 2 to 3 s each on 4 vCPUs, summing to 22 s.", "Its runs, timed or not, include those on the perfect crystal, and the semilocal search for the defect's structures."]}}